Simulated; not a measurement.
{"formula": "Mg6Ir", "space_group": "Cmcm", "property": "Mössbauer parameters", "of": {"nucleus": "193Ir"}, "method": {"name": "r²SCAN", "program": "dft", "known_error": "These runs use's own PAW data, which differ from the ground state's."}, "notes": ["Spin–orbit coupling is left out, which can move the gradients at and beside Ir. In our tests it moved some heavy elements' by next to nothing, and Bi's in Bi₂Se₃ by over half."], "structure": {"cell": {"a": 8.399, "b": 7.372, "c": 9.133}, "sites": [["Mg", "8e", 0.1717, 0, 0], ["Mg", "8f", 0, 0.3333, 0.0862], ["Mg", "8g", 0.1852, 0.7131, 0.25], ["Ir", "4c", 0, 0.0318, 0.25]], "relaxed_in": "r²SCAN", "starting_structure": "a calculated one from the Alexandria database"}, "values": {"sites": {"Ir": {"isomer_shift_mm_per_s": 0.56, "quadrupole_splitting_mm_per_s": 0.99, "Vzz_1e21_V_per_m2": 6.01, "asymmetry": 0.63, "Vzz_axis": "along c"}}}, "ground_state": {"method": "r²SCAN", "program": "dft", "energy_above_hull_meV_per_atom": 42, "magnetic_order": "none"}, "notes_on_the_results": {"notes": ["The parameters are for atoms at rest. Velocities are for the γ ray of 73 keV. The splitting has the sign of eQVzz, for the ground level's tabulated quadrupole moment Q of +751 mb (Stone, IAEA, INDC(NDS)-0833, 2021).", "At Ir, a coarser mesh of k-points changes the quadrupole splitting by 0.09 mm/s.", "By Löwdin's projections in the DFT code, Ir's d orbitals hold 8.85 electrons, and dxy + dx²−y² − (dxz + dyz)/2 − dz² is −0.03, with z along the axis of Vzz. These counts move charge from anions to cations, so they compare only between sites with like neighbours, and to about 0.03 electron. A positive imbalance makes Vzz more positive, but uneven p orbitals, which aren't counted, often outweigh it.", "The isomer shift is against Ir metal, from the density at the nucleus by a straight line that is fitted to the measured shifts of 7 sites. So few sites make the known error itself unsure, and five of them are complex ions, which we calculated in salts of our own choice."]}, "run_times": {"this_property": ["r²SCAN single point with electric field gradients (14 atoms, 648 k-points): 51 s on 4 vCPUs (Intel Xeon).", "r²SCAN single point with electric field gradients on a coarser k-mesh as a check (14 atoms, 360 k-points): 73 s on 4 vCPUs (Intel Xeon).", "r²SCAN single point (14 atoms, 360 k-points): 14 s on 16 vCPUs (AMD EPYC).", "Together these used 12 vCPU-minutes."]}}